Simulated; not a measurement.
{"formula": "Ca4Au5Ge3", "space_group": "Cm", "property": "Mössbauer parameters", "of": {"nucleus": "197Au"}, "method": {"name": "r²SCAN", "program": "dft", "known_error": "Those of linear gold(I) were 11 to 38% too small, and those of square-planar gold(III) up to 1.9 mm/s off, most of all where the measured one is near zero."}, "notes": ["Spin–orbit coupling is left out, which can move the gradients at and beside Au. In our tests it moved some heavy elements' by next to nothing, and Bi's in Bi₂Se₃ by over half.", "Where the asymmetry is near 1, the signs and Vzz's axis say little.", "The line was fitted to shifts from −1.47 to +2.45 mm/s, so one outside that range may be further off."], "caution": "Some of these results are doubtful; see the notes after them.", "values": {"sites": {"Au1": {"isomer_shift_mm_per_s": null, "quadrupole_splitting_mm_per_s": 4.33, "Vzz_1e21_V_per_m2": 40.5, "asymmetry": 0.2, "Vzz_axis": "at 90° to its shortest bond (to Ge)"}, "Au2": {"isomer_shift_mm_per_s": null, "quadrupole_splitting_mm_per_s": 3.6, "Vzz_1e21_V_per_m2": 33.9, "asymmetry": 0.03, "Vzz_axis": "at 83° to its shortest bond (to Ge)"}, "Au3": {"isomer_shift_mm_per_s": null, "quadrupole_splitting_mm_per_s": 0.55, "Vzz_1e21_V_per_m2": 4.83, "asymmetry": 0.64, "Vzz_axis": "at 60° to its shortest bond (to Au)"}, "Au4": {"isomer_shift_mm_per_s": null, "quadrupole_splitting_mm_per_s": 3.28, "Vzz_1e21_V_per_m2": 28.8, "asymmetry": 0.67, "Vzz_axis": "at 86° to its shortest bond (to Ge)"}, "Au5": {"isomer_shift_mm_per_s": null, "quadrupole_splitting_mm_per_s": 3.19, "Vzz_1e21_V_per_m2": 26.1, "asymmetry": 1.0}}}, "structure": {"cell": {"a": 10.682, "b": 4.525, "c": 10.648, "beta": 94.77}, "sites": [["Ca", "2a", 0, 0, 0], ["Ca", "2a", 0.2009, 0, 0.2829], ["Ca", "2a", 0.4941, 0, 0.4929], ["Ca", "2a", 0.7004, 0, 0.7884], ["Au", "2a", 0.1944, 0, 0.5786], ["Au", "2a", 0.4119, 0, 0.793], ["Au", "2a", 0.4931, 0, 0.1926], ["Au", "2a", 0.7163, 0, 0.0729], ["Au", "2a", 0.9043, 0, 0.3047], ["Ge", "2a", 0.2968, 0, 0.9984], ["Ge", "2a", 0.794, 0, 0.514], ["Ge", "2a", 0.9822, 0, 0.6939]], "relaxed_in": "r²SCAN", "starting_structure": "a calculated one from the Materials Project"}, "ground_state": {"method": "r²SCAN", "program": "dft", "energy_above_hull_meV_per_atom": 2, "magnetic_order": "none"}, "notes_on_the_results": {"notes": ["The parameters are for atoms at rest. Velocities are for the γ ray of 77.3 keV. The splitting has the sign of eQVzz, for the ground level's tabulated quadrupole moment Q of +547 mb (Stone, IAEA, INDC(NDS)-0833, 2021). A site's number counts its element's sites in the structure's order.", "At Au1 the isomer shift comes out as +4.03 mm/s.", "At Au2 the isomer shift comes out as +4.05 mm/s.", "At Au3 the isomer shift comes out as +4.11 mm/s.", "At Au3, a coarser mesh of k-points changes the quadrupole splitting by 0.05 mm/s.", "At Au4 the isomer shift comes out as +4.07 mm/s.", "At Au5 the isomer shift comes out as +4.60 mm/s.", "At Au5 the asymmetry is so near 1 that the quadrupole splitting and Vzz have no sign.", "By Löwdin's projections in the DFT code, Au1's d orbitals hold 9.63 electrons, and dxy + dx²−y² − (dxz + dyz)/2 − dz² is −0.06, with z along the axis of Vzz; Au2's d orbitals hold 9.62 electrons, and dxy + dx²−y² − (dxz + dyz)/2 − dz² is −0.06, with z along the axis of Vzz; Au4's d orbitals hold 9.64 electrons, and dxy + dx²−y² − (dxz + dyz)/2 − dz² is −0.04, with z along the axis of Vzz. These counts move charge from anions to cations, so they compare only between sites with like neighbours, and to about 0.03 electron. A positive imbalance makes Vzz more positive, but uneven p orbitals, which aren't counted, often outweigh it.", "The isomer shift is against a source in Pt, from the density at the nucleus by a straight line that is fitted to the measured shifts of 12 sites. It misses those by nearly a fifth of their range, so the shift isn't given as a value."]}, "run_times": {"this_property": ["r²SCAN single point with electric field gradients (12 atoms, 800 k-points): 43 s on 16 vCPUs (Intel Xeon).", "r²SCAN single point with electric field gradients on a coarser k-mesh as a check (12 atoms, 384 k-points): 1.9 min on 4 vCPUs (Intel Xeon).", "r²SCAN single point (12 atoms, 384 k-points): 38 s on 16 vCPUs (AMD EPYC).", "Together these used 29 vCPU-minutes."]}}